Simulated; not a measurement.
{"formula": "CdCO3", "space_group": "R-3c", "property": "relaxed structure and ground state", "method": {"name": "PBE0", "program": "dft", "in_general": "The crystal is relaxed with density functional theory in a plane-wave PAW code, using PBE0, a hybrid functional with a quarter of exact exchange, with spin. DFT starts from a learned potential's guess (PET-MAD or PET-OMat) where that lies near the starting structure, and from the starting structure too where the guess goes far. A few collinear magnetic orders are tried wherever a moment survives, and the relaxation keeps the starting symmetry unless such an order lowers it. All this is at 0 K, for perfectly ordered crystals, without zero-point energy, spin–orbit coupling, a Hubbard U or long-range dispersion forces. Here r²SCAN relaxes each crystal first and searches its magnetic orders. PBE0 then relaxes it again on a coarser k-mesh, and its energy is corrected to the usual mesh by the change that r²SCAN shows between the two. In HSE06, where we tested it, that leaves an error of about 2 meV per atom in an insulator, and up to 20 in a metal. Where both functionals give a crystal no moments and a gap of over 0.15 eV, and r²SCAN shows that the coarser mesh displaces its structure, that is corrected in the same way."}, "values": {"volume_Å3_per_atom": 11.6, "density_g_per_cm3": 4.94, "formation_energy_eV_per_atom": -1.429, "band_gap_eV": 5.43, "least_direct_gap_eV": 6.36, "magnetic_order": "none"}, "structure": {"cell": {"a": 4.938, "c": 16.481}, "sites": [["Cd", "6b", 0, 0, 0], ["C", "6a", 0, 0, 0.25], ["O", "18e", 0.2592, 0, 0.25]], "relaxed_in": "PBE0", "starting_structure": "a measured one from the Crystallography Open Database", "before_relaxation": {"space_group": "R-3c", "cell": {"a": 4.92, "c": 16.298}, "sites": [["Cd", "6b", 0, 0, 0], ["C", "6a", 0, 0, 0.25], ["O", "18e", 0.2614, 0, 0.25]]}}, "measured": ["Measured at an unlisted temperature: a = 4.920 Å and c = 16.298 Å (American Mineralogist 46, 1283, 1961; COD 9000100). The relaxed volume is 1.9% larger. In the measured cell, the relaxed fractional coordinates put every atom within 0.02 Å of its measured place."], "notes_on_the_results": {"notes": ["Relaxed CdCO₃: space group R-3c, 10 atoms in the primitive cell, 11.60 Å³ per atom, 4.94 g/cm³", "Neighbours: Cd has 6 O at 2.31 Å [CdO₆ octahedron]. C has 3 O at 1.28 Å. O has 1 C at 1.28 Å and 2 Cd at 2.31 Å. The shortest Cd–Cd distance is 3.96 Å.", "Formation energy: −1.429 eV per atom, from hcp Cd (space group P6_3/mmc), graphite (space group P6_3/mmc) and O₂ molecules.", "Magnetism: no moments.", "r²SCAN had relaxed the crystal to 11.50 Å³ per atom.", "Band gap (PBE0): 5.43 eV, indirect, from the zone-boundary point k = (0, 0.5, 1) to Γ. The least direct gap is 6.36 eV, at Γ. On this structure r²SCAN's gap is 3.40 eV, and its least direct gap is 4.38 eV. Here k is in the reciprocal axes of the conventional cell."]}, "run_times": {"this_calculation": ["r²SCAN single point, 4 runs (10 atoms): from 2 s (25 k-points) to 12 s (108 k-points, spin-polarised) on 4 vCPUs (AMD EPYC), summing to 24 s.", "r²SCAN relaxation (10 atoms, 108 k-points, 5 steps): 13 s on 4 vCPUs (AMD EPYC).", "PBE0 relaxation (10 atoms, 25 k-points, 4 steps): 19 s on 16 vCPUs (AMD EPYC).", "r²SCAN single point with band energies, 3 runs (10 atoms, 108 k-points): from 3 s (bands at 19 k-points) to 7 s (bands at 90 k-points) on 4 vCPUs (AMD EPYC), summing to 15 s.", "PBE0 single point with band energies (10 atoms, 4×4×4 k-mesh, bands at 1 k-point): 8 s on 16 vCPUs (AMD EPYC).", "Together these used 11 vCPU-minutes."]}}